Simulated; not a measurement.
{"formula": "Nb4SnC2Bi", "space_group": "P-6m2", "property": "orbital make-up of the electronic states", "method": {"name": "r²SCAN, with Löwdin's projections of the states", "program": "our DFT code", "known_error": "In our tests on 61 crystals, our DFT code and VASP agreed within 0.05 eV on a centre and 1 point on a share nine times in ten, but another choice of orbitals often changes a share by 10 to 60% of itself, and typically moves a centre by 0.1 eV, or by 0.3 for an early metal's d and 0.7 for a metal's p."}, "notes": ["Our DFT code projects the states on free atoms' orbitals, made orthogonal by Löwdin's method, and our own script averages over energy, so counts and shares are approximate.", "A shell's centre is the mean energy of the middle 80% of its filled states, over all its element's atoms, and its marks are the means around their 10% and 90% points. Its count includes its share of the bonds, so a formally empty shell has one too.", "Energies are from the Fermi level, and states are counted down to −17 eV. A shell may have gaps between its marks, so its centre is a mean and needn't be a level. Weight in a distant band can pull a mark far out, and the centre too.", "Densities of states are of both spins, and are converged to about 5%, except beside narrow peaks and in dips. Those at the Fermi level are averaged over about 0.1 eV, so beside a steep edge they take in its tail.", "The rest of the states lies in shells that aren't named, such as most elements' outer s, or in no orbital, as between the atoms. Most metals' empty p shells aren't projected on, so their neighbours' counts and shares take in part of that weight.", "These states are calculated without spin–orbit coupling, which would split Bi 6p and Sn 5p."], "values": {"filled_shells": {"Nb 4d": {"electrons_per_atom": 4.2, "centre_eV": -3.29, "lower_mark_eV": null, "upper_mark_eV": -0.7}, "Sn 5s": {"electrons_per_atom": 1.4, "centre_eV": -7.98, "lower_mark_eV": -10.2, "upper_mark_eV": -3.9}, "Sn 5p": {"electrons_per_atom": 2.7, "centre_eV": -3.46, "lower_mark_eV": null, "upper_mark_eV": -1.2}, "C 2p": {"electrons_per_atom": 3.2, "centre_eV": -4.69, "lower_mark_eV": -6.0, "upper_mark_eV": -3.2}, "Bi 6s": {"electrons_per_atom": 1.7, "centre_eV": -11.9, "lower_mark_eV": -13.8, "upper_mark_eV": -7.1}, "Bi 6p": {"electrons_per_atom": 3.3, "centre_eV": -3.95, "lower_mark_eV": -7.3, "upper_mark_eV": -1.0}}, "states_at_the_fermi_level_per_eV_per_atom": 0.47, "mean_states_per_eV_per_atom_in_ranges_from_the_fermi_level": {"−1.5 to 0 eV": 0.45, "−0.3 to 0 eV": 0.42, "0 to 0.3 eV": 0.56, "0 to 1.5 eV": 0.67}, "shares_at_the_fermi_level_percent": {"Nb 4d": 80, "Sn 5p": 5, "Bi 6p": 5, "C 2p": 4, "Sn 5s": 1, "Bi 6s": 1, "the rest": 4}, "states_at_the_fermi_level_per_eV_per_atom_of_its_element": {"Nb 4d": 0.75, "Sn 5s": 0.033, "Sn 5p": 0.19, "C 2p": 0.08, "Bi 6s": 0.029, "Bi 6p": 0.19}}, "structure": {"cell": {"a": 3.335, "c": 13.585}, "sites": [["Nb", "2g", 0, 0, 0.3285], ["Nb", "2h", "1/3", "2/3", 0.1672], ["Sn", "1a", 0, 0, 0], ["C", "2i", "2/3", "1/3", 0.2492], ["Bi", "1d", "1/3", "2/3", 0.5]], "relaxed_in": "r²SCAN", "starting_structure": "a calculated one from the Open Quantum Materials Database"}, "ground_state": {"method": "r²SCAN", "program": "our DFT code", "energy_above_hull_meV_per_atom": 83, "magnetic_order": "none"}, "notes_on_the_results": {"notes": ["Part of Nb 4d lies far down, among the s bands, which pull its lower mark down to −8.0 eV, so that isn't given as a value.", "Part of Sn 5p lies far down, among the s bands, which pull its lower mark down to −7.5 eV, so that isn't given as a value.", "Within 1.5 eV of the Fermi level the density of states, per eV and atom and averaged over about 0.1 eV, is highest (0.82) at +1.20 eV. Within 1.5 eV of the Fermi level it is lowest (0.34) at −1.45 eV."]}, "run_times": {"this_property": ["Our DFT code, r²SCAN single point with density of states (8 atoms, 432 k-points, 2,645-point k-mesh for the density of states): 75 s on 4 vCPUs (Intel Xeon)."]}}